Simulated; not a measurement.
{"formula": "C8H12MgN2O8", "space_group": "P2_1/c", "property": "surface energy and band edges", "of": {"face": "(1 0 -1)", "termination": "H (out of MgC2H2O2), with HO at 0.69 Å, C at 0.88 Å, CH3 (out of C2H4ON) at 1.15 Å, O at 1.64 Å, CHON (out of C2H4ON) at 1.91 Å, MgC2HO2 (out of MgC2H2O2) at 3.08 Å and HO at 3.73 Å beneath it as cut"}, "method": {"name": "r²SCAN+rVV10 on a slab", "program": "dft"}, "notes": ["The cut isn't flat, but goes round some atoms.", "The cut breaks 2.4 Mg–O (2.05 Å) bonds per nm², besides 4.9 H···O (1.74 to 1.80 Å) hydrogen bonds, for the two new faces together.", "The slab is bare and stoichiometric. A learned potential (PET-OMat) chose its cut and starting positions, from which r²SCAN+rVV10 relaxed it.", "The remaining notes are on the crystal's structure and ground state.", "The gap in r²SCAN+rVV10 is typically 20 to 30% too narrow, by our tests."], "caution": "Some of these results are doubtful; see the notes after them.", "structure": {"cell": {"a": 7.603, "b": 9.385, "c": 7.37, "beta": 108.71}, "sites": [["N", "4e", 0.3596, 0.079, 0.5377], ["H", "4e", 0.1446, 0.0865, 0.6534], ["H", "4e", 0.2223, 0.609, 0.9199], ["H", "4e", 0.2561, 0.2508, 0.6514], ["H", "4e", 0.3466, 0.5874, 0.549], ["H", "4e", 0.3374, 0.6137, 0.1705], ["H", "4e", 0.3569, 0.079, 0.039], ["Mg", "2a", 0, 0, 0], ["C", "4e", 0.0521, 0.1892, 0.3808], ["C", "4e", 0.2052, 0.155, 0.5691], ["C", "4e", 0.348, 0.5754, 0.0339], ["C", "4e", 0.4937, 0.1521, 0.5007], ["O", "4e", 0.0301, 0.6936, 0.6343], ["O", "4e", 0.0161, 0.094, 0.2553], ["O", "4e", 0.2896, 0.4995, 0.5748], ["O", "4e", 0.4948, 0.2146, 0.9954]], "relaxed_in": "r²SCAN+rVV10", "starting_structure": "a measured one from the Crystallography Open Database", "slab": {"atoms": 124, "thickness_A": 12.2, "surface_cell": {"a": 8.73, "b": 9.38, "gamma": 90.0}}}, "values": {"surface_energy_J_per_m2": null, "ionisation_energy_eV": null, "electron_affinity_eV": null}, "ground_state": {"method": "r²SCAN+rVV10", "program": "dft", "energy_above_hull_meV_per_atom": 128, "magnetic_order": "none"}, "notes_on_the_results": {"notes": ["More than 3.5 Å below the face, neighbouring atoms move 0.5 Å against each other as the slab relaxes, so it may no longer be a piece of this crystal. So its figures are unreliable, and none is given as a value."], "on_the_method": {"known_error": "None applies, since it gives no value."}}, "run_times": {"this_property": ["The learned potential PET-OMat, first guess at the structure, which DFT may not use (62 atoms): 19 s on 4 vCPUs (AMD EPYC).", "The learned potential PET-OMat, screening and relaxations of candidate slabs, 4 runs: from 3.9 min (at most 128 atoms, 1 face) to 12 min (at most 200 atoms, 7 faces) on 16 vCPUs (Intel Xeon), summing to 31 min.", "r²SCAN+rVV10 relaxation in a fixed cell, 5 runs (cell with vacuum): from 76 s (124 atoms, 9 k-points, 8 steps) to 2.5 min (186 atoms, 6 k-points, 10 steps) on 16 vCPUs (Intel Xeon), summing to 8.6 min.", "r²SCAN+rVV10 single point, 10 runs: from 8 s (62 atoms, 3×3×3 k-mesh) to 68 s (186 atoms, 9 k-points, cell with vacuum) on 16 vCPUs (Intel Xeon), summing to 5.1 min.", "r²SCAN+rVV10 single point with band energies, 4 runs: from 7 s (62 atoms, 12 k-points, bands at 1 k-point) to 2.3 min (186 atoms, 9 k-points, bands at 14 k-points, cell with vacuum) on 16 vCPUs (Intel Xeon), summing to 4.8 min.", "HSE06 single point, 3 runs: from 29 s (62 atoms, 12 k-points) to 2.6 min (124 atoms, 4 k-points, cell with vacuum) on 16 vCPUs (Intel Xeon), summing to 4.7 min.", "Together these used 14 vCPU-hours.", "These runs were for 3 cuts of its faces together."]}}